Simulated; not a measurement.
{"formula": "ZnIn2Po4", "space_group": "I-4", "property": "band gap", "method": {"name": "HSE06, without phonons or spin–orbit coupling, but for the values that name the coupling", "program": "dft", "known_error": "We have no test against measurement on compounds of Po or At, and in our tests on 56 of Tl, Pb or Bi, HSE06 without spin–orbit coupling missed the measured gap by 0.5 eV on average, and was usually too wide."}, "notes": ["The change that spin–orbit coupling makes to the gap is from HSE06 made self-consistent with it.", "In our tests on 16 gaps under 4 eV, HSE06 with the coupling was 0.2 eV narrower than measured on average, and it can be 1 eV narrower in an ionic crystal.", "The remaining notes are on the crystal's structure and ground state.", "Nearly all the compounds of Po from which the hull is built are copies of like elements' compounds, so a missing competing phase is likelier than usual."], "caution": "Some of these results are doubtful; see the notes after them.", "structure": {"cell": {"a": 6.301, "c": 12.702}, "sites": [["Zn", "2a", 0, 0, 0], ["In", "2b", 0, 0, 0.5], ["In", "2c", 0, 0.5, 0.25], ["Po", "8g", 0.2072, 0.2706, 0.8654]], "relaxed_in": "r²SCAN+rVV10", "starting_structure": "a guess, made by putting other elements into another crystal's structure, with its cell estimated from like compounds, by learned potentials and a fit to DFT's volumes"}, "values": {"band_gap_eV": 0.6, "gap_type": "direct", "valence_top_at": "Γ", "conduction_bottom_at": "Γ", "least_direct_gap_eV": 0.6, "band_gap_with_spin_orbit_eV": 0.0}, "ground_state": {"method": "r²SCAN+rVV10", "program": "dft", "energy_above_hull_meV_per_atom": 0, "band_gap_eV": 0.38, "band_gap_with_spin_orbit_eV": 0.0, "magnetic_order": "none"}, "notes_on_the_results": {"notes": ["With the coupling, any gap is under 0.05 eV."]}, "run_times": {"this_property": ["HSE06 single point with band energies, 3 runs (7 atoms, bands at 1 k-point): from 23 s (32 k-points) to 55 s (75 k-points) on 16 vCPUs (Intel Xeon), summing to 2.1 min.", "HSE06+SOC single point with band energies (7 atoms, 4×4×4 k-mesh, bands at 2 k-points): 6.1 min on 32 vCPUs (Intel Xeon).", "Together these used 3.8 vCPU-hours."]}}